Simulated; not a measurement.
{"formula": "ZnGaBi", "space_group": "F-43m", "property": "optical response and colour of a metal", "method": {"name": "r²SCAN", "program": "dft", "known_error": "In our tests on 21 metals, its reflectance near 633 nm missed the measured one by 4 percentage points in the median, but by 19 to 28 in copper, TiN and AuAl₂, and in an earlier test by 38 in VN."}, "notes": ["The spectrum is that of independent particles, without local fields or spin–orbit coupling. The free electrons' damping isn't calculated, but taken as 0.1 eV. The transitions between bands are smeared by 0.1 eV, and their lifetimes, which would smooth peaks and dips, are left out.", "A reflectance is a flat surface's at normal incidence, and the colour is that of its mirror reflection in daylight. They and ε are means over polarisations. The film is free-standing and has that mean ε, and the sunlight is AM1.5G. The sphere is far smaller than the wavelength, and a value for a range is a mean over photon energy."], "caution": "Some of these results are doubtful; see the notes after them.", "structure": {"cell": {"a": 6.616}, "sites": [["Zn", "4a", 0, 0, 0], ["Ga", "4c", 0.25, 0.25, 0.25], ["Bi", "4d", 0.75, 0.75, 0.75]], "relaxed_in": "r²SCAN", "starting_structure": "a calculated one from the Alexandria database"}, "values": {"unscreened_plasma_energy_of_free_electrons_eV": null, "lowest_plasmon_eV": null, "interband_onset_eV": null, "reflectance_percent": {"450 nm": 79, "550 nm": 80, "633 nm": 79, "650 nm": 79}, "permittivity_at_633_nm": {"ε1": -26, "ε2": 24}, "interband_ε2": {"0.5 eV": 161, "0.75 eV": 376, "1 eV": 123, "1.25 eV": 43, "1.5 eV": 28, "2 eV": 23, "3 eV": 5.9, "5 eV": 4.4}, "plasmonic_quality_−ε1/ε2_at_633_nm": 1.1, "colour_CIELAB": {"L*": 92, "a*": -1, "b*": 1, "C*": 1}, "sunlight_absorbed_by_an_opaque_piece_percent": 18, "daylight_through_a_10_nm_film_percent": 17, "absorption_of_a_small_sphere_in_water_um2_per_um3": {"400 to 700 nm": 11, "700 to 1350 nm": 1.6}, "mean_interband_ε2_from_800_to_2500_nm": 167}, "ground_state": {"method": "r²SCAN", "program": "dft", "energy_above_hull_meV_per_atom": 153, "magnetic_order": "none"}, "notes_on_the_results": {"notes": ["In this method it is a semimetal, whose few free carriers depend on how the Fermi level is smeared. Their plasma energy comes out about 1.0 eV, which is too rough to count as a value, and the plasmon gets none either.", "Up to 8 eV, the mean ε₂ of the transitions between bands has local peaks of 462 at 0.7 eV and 13 at 3.8 eV. It is already over 1 at 0.3 eV, the lowest energy that is looked at, so no onset is given.", "Between 0.5 and 5 eV, a small sphere of it in water absorbs with its most prominent peak at 3.27 eV, where its cross-section for each volume is 54 μm² per μm³ and ε is −4.6 + 6.3i. By 5 eV that cross-section has risen further, to 81. The sphere's plasmon needs ε₁ near −3.5 and a small ε₂.", "The remaining notes are on the crystal's structure and ground state.", "The ground state's bands, in r²SCAN, touch or overlap only slightly, and that functional can close a real gap."]}, "run_times": {"this_property": ["r²SCAN single point with independent-particle optics (3 atoms, 432 k-points, 41 bands, k·p interpolation between the k-points): 9 s on 4 vCPUs (AMD EPYC)."]}}